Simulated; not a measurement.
{"formula": "Ag2IF·H2O", "space_group": "P2_1", "property": "electronic permittivity and Born charges", "method": {"name": "HSE06 perturbation theory, with the ions held, on the structure from r²SCAN+rVV10", "program": "dft", "known_error": "In our tests of HSE06 on 19 crystals without moments, the electronic permittivity was typically 2% from the measured one, and at worst 35% too low, but no tested crystal was molecular or hydrogen-bonded."}, "notes": ["The indices and the reflectance, at normal incidence, hold well below the gap and above the vibrations, and the polarisability is by Clausius and Mossotti's relation. A single permittivity is a mean over directions, and the single index and the reflectance follow from the mean electronic permittivity. The principal indices are listed lowest first, and the birefringence is their spread.", "Tensors have x along a and y in the plane of a and b, and a Born tensor is that of the atom at its site's listed position, with a row for each direction of the field. An element's sites are numbered in the structure's order.", "The structure's stability wasn't tested in HSE06.", "The values leave out spin–orbit coupling.", "The remaining notes are on the crystal's structure and ground state.", "r²SCAN+rVV10 puts Cu's and Ag's filled d levels too high, so such a compound's gap is typically 1 to 2 eV too narrow, and can close."], "caution": "Some of these results are doubtful; see the notes after them.", "values": {"electronic_permittivity": 4.21, "refractive_index": 2.05, "principal_refractive_indices": [1.829, 2.135, 2.175], "birefringence": 0.345, "reflectance_below_the_gap": 0.119, "electronic_polarisability_Å3_per_formula_unit": 13.5, "electronic_permittivity_tensor": [[4.56, 0, -0.02], [0, 4.73, 0], [-0.02, 0, 3.35]], "born_charges_e": [{"site": "Ag1", "mean": 1.23, "tensor": [[1.16, 0.1, 0.04], [0.15, 1.2, -0.14], [-0.07, -0.18, 1.32]]}, {"site": "Ag2", "mean": 1.35, "tensor": [[1.41, 0.08, 0.03], [-0.01, 1.27, 0.14], [-0.01, 0.17, 1.36]]}, {"site": "O", "mean": -1.45, "tensor": [[-1.23, -0.16, -0.03], [-0.15, -1.54, 0.02], [0.09, 0.14, -1.57]]}, {"site": "H1", "mean": 0.7, "tensor": [[0.32, -0.14, -0.05], [-0.07, 1.34, 0.02], [-0.04, 0.05, 0.44]]}, {"site": "H2", "mean": 0.72, "tensor": [[1.05, 0.55, 0.11], [0.51, 0.68, 0.07], [0.04, 0.03, 0.42]]}, {"site": "I", "mean": -1.06, "tensor": [[-1.37, -0.05, 0.01], [0.02, -1.42, 0.03], [-0.07, 0.03, -0.38]]}, {"site": "F", "mean": -1.49, "tensor": [[-1.34, 0.16, -0.11], [0.14, -1.53, -0.12], [0.05, -0.16, -1.6]]}]}, "structure": {"cell": {"a": 4.644, "b": 7.849, "c": 6.063, "beta": 97.61}, "sites": [["Ag", "2a", 0.0061, 0, 0.2868], ["Ag", "2a", 0.1017, 0.6342, 0.3007], ["O", "2a", 0.2345, 0.9861, 0.9726], ["H", "2a", 0.2818, 0.8639, 0.9545], ["H", "2a", 0.4196, 1.0525, 0.9953], ["I", "2a", 0.3369, 0.2991, 0.4769], ["F", "2a", 0.3086, 0.6642, -0.0289]], "relaxed_in": "r²SCAN+rVV10", "starting_structure": "a calculated one from the Materials Project"}, "ground_state": {"method": "r²SCAN+rVV10", "program": "dft", "energy_above_hull_meV_per_atom": 0, "magnetic_order": "none"}, "notes_on_the_results": {"notes": ["Where the gap without exact exchange is narrow or closed, as it is here, HSE06's electronic permittivity can be far off.", "The remaining notes are on the crystal's structure and ground state.", "The crystal's relaxation moved far from the starting structure.", "The crystal's strongest bonds, judged by their lengths, formed layers before its relaxation, and now form a three-dimensional network."]}, "run_times": {"this_property": ["HSE06 single point (14 atoms, 45 k-points): 26 s on 16 vCPUs (AMD EPYC).", "HSE06 DFPT permittivity and Born charges with their ground state (14 atoms, 45 k-points, 360-point k-mesh for the field's response in a reduced basis, 12-point k-mesh for the exact exchange in that response): 23 min on 32 vCPUs (AMD EPYC).", "Together these used 13 vCPU-hours."]}}